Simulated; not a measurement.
{"formula": "Sr2Pd3Sb2As", "space_group": "Immm", "property": "Bader charges", "method": {"name": "r²SCAN, with Bader's analysis of the density", "program": "our DFT code", "known_error": "In our tests on over 100 crystals, our DFT code's and VASP's mean charges of an element differed by 0.01 e in the median, and by about 0.3 e at most, in perchlorates, where our DFT code's match a calculation with all the electrons."}, "notes": ["Sites are numbered by element in the order of the structure's list, and are given only where an element's atoms differ by 0.05 e or more.", "A Bader charge is not an oxidation state: in a salt it's usually smaller, and in an alloy it also counts how the atoms share the space.", "Our own script averages the atoms' charges, and gives any maximum of the density on a bond between two like atoms of a non-metal or metalloid to those atoms.", "Electrons between the atoms, as in an electride, count as an atom's unless the density has a maximum there.", "The values leave out spin–orbit coupling."], "values": {"mean_charges_e": {"Sr": 1.44, "Pd": -0.58, "Sb": -0.13, "As": -0.88}, "charges_of_unlike_sites_e": {"Pd1": -0.48, "Pd2": -0.49, "Pd3": -0.55, "Pd4": -0.71, "Sb1": -0.04, "Sb2": -0.22}, "mean_basin_volumes_Å3": {"Sr": 19.4, "Pd": 23.2, "Sb": 26.0, "As": 28.8}}, "structure": {"cell": {"a": 4.528, "b": 4.508, "c": 37.097}, "sites": [["Sr", "4i", 0, 0, 0.1746], ["Sr", "4j", 0.5, 0, 0.0733], ["Pd", "2a", 0, 0, 0], ["Pd", "2c", 0.5, 0.5, 0], ["Pd", "4j", 0.5, 0, 0.2508], ["Pd", "4j", 0.5, 0, 0.3876], ["Sb", "4i", 0, 0, 0.2876], ["Sb", "4j", 0.5, 0, 0.4587], ["As", "4i", 0, 0, 0.3613]], "relaxed_in": "r²SCAN", "starting_structure": "a calculated one, made by putting other elements into a structure from the Materials Project or the Crystallography Open Database and relaxing it with the learned potential PET-OMat"}, "ground_state": {"method": "r²SCAN", "program": "our DFT code", "energy_above_hull_meV_per_atom": 1, "magnetic_order": "none"}, "run_times": {"this_property": ["Our DFT code, r²SCAN single point with Bader charges (16 atoms, 256 k-points): 32 s on 16 vCPUs (AMD EPYC)."]}}